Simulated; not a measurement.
{"material": "amorphous Si₃₈Al₃₃Hf₂₉ oxide", "nominal_atomic_percent": {"Al": 11.64, "Hf": 10.23, "O": 64.73, "Si": 13.4}, "how_its_cells_were_made": "The learned potential PET-MAD-S 1.6 cooled 6 melts of about 101 atoms (starting temperature 3800 to 4500 K) at 84 to 98 K/ps, with its pressure corrected to DFT's, to 45% of their starting temperature, and then to 300 K in a few ps. VASP, in r²SCAN+rVV10 without spin, then relaxed each glass's atoms and volume at 0 K. Springs kept the hot anions from pairing. So fast a quench leaves more disorder than a real glass has, and the composition may really crystallise or unmix.", "cells": 6, "density": {"method": "The volume that VASP's r²SCAN+rVV10 gave after the learned potential's quench.", "known_error": "It was 4% from the measured density (root mean square) in 45 oxide glasses and dense films.", "g_per_cm3": 4.75}, "thermal_conductivity": {"method": "Calculated by the harmonic theory of Allen and Feldman, in r²SCAN+rVV10 without spin, by our plane-wave PAW DFT code. That relaxed each cell's atoms again at its volume, to 0.003 eV/Å, and found its force constants by perturbation theory, at 500 eV and Γ. They were interpolated to 4×4×4 wavevectors, with the long-ranged forces of the Born charges. A mode's diffusivity sums its couplings to the others by the heat flux, and we gave that sum's delta function a Gaussian's standard deviation of 1.4 meV, which is four spacings of the lower half of the modes. The modes have Bose–Einstein statistics, and the structure is frozen at every temperature. Anharmonicity, the long free paths of sound waves, any electrons' heat and a film's interfaces are left out.", "known_error": "It usually reads low, and it failed its check on films. For about 55 bulk oxide glasses at room temperature, it gave a median 0.8 of the measured value, and 0.65 to 1.1 for eight in ten. About a quarter of those were measured as diffusivities, which we multiplied by our own heat capacities. For 19 oxide and nitride films the median was 0.8 too, but that range was 0.5 to 1.6, and it predicted the changes between one laboratory's films no better than assuming none. In–Zn and In–Ga–Zn oxides read 0.45 to 0.75, and no oxide of Hf or Zr could be checked. Other temperatures are nearly unchecked, and the cold values can be much lower still, as Si₃N₄'s was at 100 K.", "numerical_tests": "In tests on three to fourteen oxide cells each, other k-points, a higher cutoff or HSE06 moved the value at 300 K by under 2%. Twice the atoms moved Al₂O₃'s by 2%, and SiO₂'s by −1 ± 8%. VASP's force constants, with our own sum, agreed within 3% in two cells.", "cautions": ["Some of these results are doubtful; see the notes after them."], "at_300_k_w_per_m_k": 0.781, "its_standard_error_over_the_cells": 0.01, "by_cell_at_300_k_w_per_m_k": {"1": 0.808, "2": 0.794, "3": 0.721, "4": 0.788, "5": 0.756, "6": 0.82}, "thermal_diffusivity_at_300_k_mm2_per_s": 0.358, "by_temperature_w_per_m_k": {"100 K": 0.358, "150 K": 0.514, "200 K": 0.63, "250 K": 0.716, "300 K": 0.781, "400 K": 0.868, "500 K": 0.92, "600 K": 0.953}, "notes_on_the_results": {"cautions": ["In cell 6, some interpolated modes away from Γ are imaginary, and are left out."]}}, "minimum_thermal_conductivity": {"method": "Cahill and Pohl's formula, for comparison, with the speeds of sound from Voigt's averages of VASP's r²SCAN+rVV10 elastic constants. For those a learned potential proposed how the ions follow a strain.", "known_error": "For about 75 oxides and nitrides, the value at 300 K was a median 1.0 times the measured one, and 0.7 to 1.6 for eight in ten. Such cells' Young's moduli average about a fifth under the measured ones, so the speeds are probably a tenth low.", "longitudinal_and_transverse_speeds_km_per_s": [5.44, 3.04], "at_300_k_w_per_m_k": 1.0, "at_high_temperature_w_per_m_k": 1.2}, "thermodynamics": {"method": "Our harmonic sums over the same r²SCAN+rVV10 modes of our DFT code, at constant volume.", "known_error": "They weren't checked against measurements. They leave out anharmonicity, expansion, the glass transition and the configurational entropy.", "heat_capacity_j_per_g_k": {"100 K": 0.166, "150 K": 0.262, "200 K": 0.342, "250 K": 0.408, "300 K": 0.46, "400 K": 0.534, "500 K": 0.581, "600 K": 0.612}, "vibrational_entropy_at_300_k_j_per_k_and_mole_of_atoms": 15.7, "zero_point_energy_mev_per_atom": 89.3}, "vibrations": {"method": "Our sums over the same harmonic r²SCAN+rVV10 modes and Allen–Feldman diffusivities of our DFT code, with the cells pooled. A participation ratio is 1 where all atoms share a mode's energy equally.", "known_error": "They weren't checked against measurements. In four cells of various glasses, VASP's wavenumbers agreed within about 5 cm⁻¹ (root mean square). So small a cell describes the lowest band poorly, and overstates a localised mode's participation ratio.", "columns": ["per cent of the modes", "their mean diffusivity in mm²/s", "per cent of the conductivity at 300 K", "their mean participation ratio at Γ", "per cent of the infrared intensity at Γ, by the Born charges of every cell"], "by_wavenumber_per_cm": {"0 to 100": [6.3, 0.631, 16.8, 0.17, 0.5], "100 to 200": [13.6, 0.43, 23.9, 0.34, 2.8], "200 to 300": [13.6, 0.372, 19.2, 0.43, 4.5], "300 to 400": [13.4, 0.334, 15.2, 0.43, 9.3], "400 to 500": [11.8, 0.297, 10.3, 0.38, 12.5], "500 to 600": [10.0, 0.259, 6.5, 0.32, 10.8], "600 to 700": [7.6, 0.241, 3.7, 0.26, 10.6], "700 to 800": [6.2, 0.182, 1.8, 0.21, 8.7], "800 to 900": [4.5, 0.134, 0.7, 0.13, 10.7], "900 to 1000": [5.7, 0.183, 1.0, 0.14, 12.2], "1000 to 1100": [4.9, 0.185, 0.6, 0.12, 11.2], "1100 to 1200": [2.1, 0.193, 0.2, 0.07, 5.2], "1200 to 1300": [0.3, 0.09, 0.0, 0.03, 1.0]}}, "dielectric_response": {"method": "Perturbation theory in r²SCAN+rVV10 by our DFT code, on a shifted 2×2×2 mesh, with the ions' part from the harmonic modes at Γ. One soft mode can dominate that part in a cell, so these are medians over every cell.", "known_error": "These weren't themselves checked against measurements. In 356 oxide cells both constants were a median 2% above those of a method in VASP, whose static constant erred by about 25% against measured oxides. That one was 1.6 to 1.8 times too high for five of nine films with much La or Zr, and only 0.4 to 0.6 of the four highest measured constants, those of Nb₂O₅, SrTa₂O₆, LaLuO₃ and a bismuth borate.", "electronic_dielectric_constant": 2.95, "static_dielectric_constant": 8.86, "mean_born_charges_e": {"Al": 2.87, "Hf": 4.47, "O": -1.92, "Si": 3.33}}, "run_times": ["r²SCAN+rVV10 relaxation, perturbation theory with a field and Allen–Feldman sums in our DFT code, 6 runs (97 to 102 atoms): 488 to 671 s each on 16 vCPUs (AMD EPYC)."]}